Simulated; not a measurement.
{"formula": "Ni7GaSb2", "space_group": "I4/mmm", "property": "Bader charges", "method": {"name": "r²SCAN, with Bader's analysis of the density", "program": "our DFT code", "known_error": "In our tests on over 100 crystals, our DFT code's and VASP's mean charges of an element differed by 0.01 e in the median, and by about 0.3 e at most, in perchlorates, where our DFT code's match a calculation with all the electrons."}, "notes": ["A Bader charge is not an oxidation state: in a salt it's usually smaller, and in an alloy it also counts how the atoms share the space.", "Our own script averages the atoms' charges, and gives any maximum of the density on a bond between two like atoms of a non-metal or metalloid to those atoms.", "Electrons between the atoms, as in an electride, count as an atom's unless the density has a maximum there.", "The values leave out spin–orbit coupling."], "values": {"mean_charges_e": {"Ni": -0.13, "Ga": 0.44, "Sb": 0.24}, "mean_basin_volumes_Å3": {"Ni": 12.3, "Ga": 11.0, "Sb": 19.9}}, "structure": {"cell": {"a": 3.602, "c": 21.133}, "sites": [["Ni", "2a", 0, 0, 0], ["Ni", "4d", 0, 0.5, 0.25], ["Ni", "8g", 0, 0.5, 0.0804], ["Ga", "2b", 0, 0, 0.5], ["Sb", "4e", 0, 0, 0.1652]], "relaxed_in": "r²SCAN", "starting_structure": "a calculated one from the Alexandria database"}, "ground_state": {"method": "r²SCAN", "program": "our DFT code", "energy_above_hull_meV_per_atom": 79, "magnetic_order": "none"}, "run_times": {"this_property": ["Our DFT code, r²SCAN single point with Bader charges (10 atoms, 675 k-points): 45 s on 4 vCPUs (Intel Xeon)."]}}